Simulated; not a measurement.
{"formula": "Ni3S4", "space_group": "Fd-3m", "property": "relaxed structure and ground state", "method": {"name": "PBE+D3", "program": "dft", "in_general": "The crystal is relaxed with density functional theory in a plane-wave PAW code, using PBE+D3, with spin. That is PBE, a GGA functional, with the D3(BJ) correction for dispersion forces. DFT starts from a learned potential's guess (PET-MAD or PET-OMat) where that lies near the starting structure, and from the starting structure too where the guess goes far. A few collinear magnetic orders are tried wherever a moment survives, and the relaxation keeps the starting symmetry unless such an order lowers it. All this is at 0 K, for perfectly ordered crystals, without zero-point energy, spin–orbit coupling or a Hubbard U."}, "caution": "Some of these results are doubtful; see the notes after them.", "values": {"volume_Å3_per_atom": 14.69, "density_g_per_cm3": 4.91, "formation_energy_eV_per_atom": -0.465, "band_gap_eV": 0.0, "magnetic_order": "none"}, "structure": {"origin_choice": 2, "cell": {"a": 9.371}, "sites": [["Ni", "8a", 0.125, 0.125, 0.125], ["Ni", "16d", 0.5, 0.5, 0.5], ["S", "32e", 0.2586, 0.2586, 0.2586]], "relaxed_in": "PBE+D3", "starting_structure": "a measured one from the Crystallography Open Database", "before_relaxation": {"space_group": "Fd-3m", "origin_choice": 2, "cell": {"a": 9.457}, "sites": [["Ni", "8a", 0.125, 0.125, 0.125], ["Ni", "16d", 0.5, 0.5, 0.5], ["S", "32e", 0.26, 0.26, 0.26]]}}, "measured": ["Measured at an unlisted temperature: a = 9.457 Å (Arkiv for Mineralogi och Geologi 24, 1, 1947; COD 9009863). Cells that old were often given in kX units, and so may be 0.2% too short. The relaxed volume is 2.7% smaller. In the measured cell, the relaxed fractional coordinates put every atom within 0.03 Å of its measured place."], "notes_on_the_results": {"notes": ["Relaxed Ni₃S₄: space group Fd-3m, 14 atoms in the primitive cell, 14.69 Å³ per atom, 4.91 g/cm³", "Neighbours: Ni1 has 4 S at 2.17 Å [NiS₄ tetrahedron]. Ni2 has 6 S at 2.27 Å [NiS₆ octahedron, angles 86 to 94°]. S has 4 Ni (1 at 2.17 and 3 at 2.27 Å). The shortest Ni–Ni distance is 3.31 Å.", "Formation energy: −0.465 eV per atom, from ferromagnetic fcc Ni (space group Fm-3m) and orthorhombic S₈ (space group Fddd).", "D3's coefficients for Ni aren't steady in this crystal. As its lengths go from 85% to 102%, their change moves D3's energy by 23 meV per atom, by the program s-dftd3. In our tests of HSE06+D3, crystals in which it moved by over 8 meV per atom typically came out 2% larger in volume than in r²SCAN+rVV10, and others 3% smaller. So this cell and its energy may be false.", "Magnetism: no moments. No lower state came from starting with parallel or opposed spins.", "Band gap (PBE+D3): none, so it is a metal. The density of states at the Fermi level, averaged over about 0.1 eV, is 0.64 per eV per atom."], "on_the_method": {"caveats": ["D3's coefficients for Ni aren't steady in this crystal. As its lengths go from 85% to 102%, their change moves D3's energy by 23 meV per atom, by the program s-dftd3. In our tests of HSE06+D3, crystals in which it moved by over 8 meV per atom typically came out 2% larger in volume than in r²SCAN+rVV10, and others 3% smaller. So this cell and its energy may be false.", "D3's coefficients change steeply with this crystal's size, which may have given it a false cell, energy, modulus or magnetic order."]}}, "run_times": {"this_calculation": ["PBE+D3 single point, 11 runs (14 atoms): from 5 s (6×6×6 k-mesh, light settings) to 19 s (6×6×6 k-mesh, spin-polarised, light settings) on 4 vCPUs (AMD EPYC), summing to 1.7 min.", "PBE+D3 single point, 3 runs (28 atoms, 108 k-points, spin-polarised, light settings): 15 to 28 s each on 16 vCPUs, summing to 67 s.", "PBE+D3 relaxation (14 atoms, 6×6×6 k-mesh, 5 steps): 6 s on 4 vCPUs (AMD EPYC).", "PBE+D3 single point with band energies (14 atoms, 6×6×6 k-mesh, bands at 45 k-points): 9 s on 4 vCPUs (AMD EPYC).", "s-dftd3, D3 dispersion energies at several volumes (14 atoms): 1 s on 4 vCPUs (AMD EPYC).", "Together these used 26 vCPU-minutes."]}}